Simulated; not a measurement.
{"formula": "WO3", "space_group": "P2_1/c", "property": "a dopant's or impurity's charge states, levels and formation energy", "of": {"defect": "Sn on W's site"}, "series": ["Guests on W's site in WO3 (P2_1/c)", "Sn on W's site in different crystals"], "results": {"r²SCAN": {"method": {"name": "r²SCAN supercell at one k-point, searched from several starting structures in PBEsol, corrected for its size, and set against HSE06's band edges, with the energies of the states that are stable or nearly so from a larger supercell of 160 atoms", "program": "VASP 6.6.1 for the supercells and the alignment of the band edges, and our DFT code for the host's permittivities, gap in HSE06 and competing phases, with our own scripts for the search, the relaxations and the size correction", "known_error": "As it's run here, against 16 measured levels of s and p elements on a site (12 in Si or Ge), this method was 0.09 eV off on average, or 7% of the gap (34% at worst), where guessing mid-gap is 31% off. That passed our mark. It gave no value for 2 more. The tests of the method as it's run here weren't blind: the calculation, and our rules for which values count, were refined after results on those cases had been seen, though nothing was fitted to them. Formation energies were checked only for 8 interstitial 3d metals in Si, and were 0.43 eV (16%) from measured ones on average, and mostly too low.", "formation_energies": "They are VASP's, all raised by 0.34 eV, which is our DFT code's difference from it on single points at a charge of −2, each with its own elements. That is because VASP's PAW files here are lighter. At a charge of +2 the shifted energy still lies about 0.16 eV above our DFT code's. The codes' difference can change with the guest's valence and bonds, so at another charge most of that shift may not apply."}, "values": {"host_band_gap_in_HSE06_eV": 3.1, "stable_charges": null, "transition_levels": [{"charges": "+2/+1", "above_valence_band_eV": 1.01, "below_conduction_band_eV": 2.1}, {"charges": "+1/0", "above_valence_band_eV": null, "below_conduction_band_eV": null}, {"charges": "0/-2", "above_valence_band_eV": null, "below_conduction_band_eV": null}], "formation_energy_with_fermi_level_at_valence_band_top_eV": {"+2": 2.01, "+1": 3.02, "0": null, "-2": 6.21}, "formation_energy_with_fermi_level_in_mid_gap_eV": 3.11, "growth_for_these_energies": {"favours_the_defect": "most", "chemical_potentials_from_elements_at_0_K_eV": {"Sn": -3.41, "W": -5.96}, "in_equilibrium_with": ["O₂ gas at 1000 K and 1 bar", "solid SnO₂ from the Materials Project"]}, "unpaired_electrons": {"+2": 0, "+1": 1, "0": 0, "-2": 0}}, "bader_charges": {"method": "Bader's partition of r²SCAN's density in our DFT code, on VASP's structures and spins, in units of e. They are usually much smaller than formal charges.", "by_the_cell's_charge": {"+2": {"guest": 2.64, "atom_that_it_replaces": 3.18, "nearest_neighbours": [{"element": "O", "count": 5, "mean_charge": -0.93, "in_the_perfect_crystal": -1.07}]}, "+1": {"guest": 2.68, "atom_that_it_replaces": 3.18, "nearest_neighbours": [{"element": "O", "count": 6, "mean_charge": -0.86, "in_the_perfect_crystal": -1.06}]}, "−2": {"guest": 2.71, "atom_that_it_replaces": 3.18, "nearest_neighbours": [{"element": "O", "count": 6, "mean_charge": -1.12, "in_the_perfect_crystal": -1.06}]}}}, "second_code": {"method": "Our DFT code repeated the stable states in r²SCAN as single points on VASP's structures and spins, with its own PAW files and its own energies of the elements. It then searched each for a lower electronic state, with the spin free and the atoms held. The structures, the band edges, any change in a larger supercell and any hydrogen-like estimate are taken from the first calculation, so those aren't checked.", "levels_above_valence_band": {"(+2/+1)": {"VASP_eV": 1.01, "dft_eV": 1.02, "difference_as_percent_of_the_gap": 0.3}}, "formation_energy_from_the_elements_in_mid_gap": {"VASP_eV": 5.32, "dft_eV": 5.65, "difference_as_percent": 6.4}, "search_by_charge": {"+2": "It found no state more than 0.05 eV lower.", "+1": "It found no state more than 0.05 eV lower.", "−2": "It found no state more than 0.05 eV lower."}}}, "HSE06": {"method": {"name": "HSE06 supercell at one k-point, with the atoms relaxed from where r²SCAN left them after a search in PBEsol, and corrected for its size, with r²SCAN's changes of energy in a larger supercell of 160 atoms", "program": "Our DFT code, after the semilocal runs in VASP 6.6.1, with our own scripts for the search, the relaxations and the size correction", "known_error": "As it's run here, against 18 measured levels of s and p elements on a site (13 in Si or Ge), this method was 0.08 eV off on average, or 9% of the gap (36% at worst), and mostly too high, where guessing mid-gap is 32% off. That passed our mark. The tests of the method as it's run here weren't blind: the calculation, and our rules for which values count, were refined after results on those cases had been seen, though nothing was fitted to them."}, "values": {"host_band_gap_eV": 3.17, "stable_charges": null, "transition_levels": [{"charges": "+2/-2", "above_valence_band_eV": null, "below_conduction_band_eV": null}, {"charges": "-2/-3", "above_valence_band_eV": 2.81, "below_conduction_band_eV": 0.35}]}}, "DD-RSH-CAM": {"method": {"name": "DD-RSH-CAM supercell at one k-point, with the atoms relaxed from where r²SCAN left them after a search in PBEsol, and corrected for its size, with r²SCAN's changes of energy in a larger supercell of 160 atoms", "program": "Our DFT code, after the semilocal runs in VASP 6.6.1, with our own scripts for the search, the relaxations and the size correction", "known_error": "As it's run here, against 16 measured levels of s and p elements on a site (13 in Si or Ge), this method was 0.10 eV off on average, or 10% of the gap (42% at worst), and mostly too high, where guessing mid-gap is 31% off. That passed our mark. It gave no value for 2 more. The tests of the method as it's run here weren't blind: the calculation, and our rules for which values count, were refined after results on those cases had been seen, though nothing was fitted to them."}, "values": {"host_band_gap_eV": 3.86, "stable_charges": null, "transition_levels": [{"charges": "+2/-2", "above_valence_band_eV": null, "below_conduction_band_eV": null}, {"charges": "-2/-3", "above_valence_band_eV": 3.19, "below_conduction_band_eV": 0.67}]}}}, "formation_energy_from_the_elements_in_mid_gap": {"about": "The guest comes from its element at 0 K, and any atom that it replaces returns to its own, so no compound limits their chemical potentials. The Fermi level is in the middle of HSE06's gap, and each method has its own lowest charge there. The elements have r²SCAN's structures and magnetic orders in each method, but for weak moments and moves worth under 0.05 eV, and any change that r²SCAN found in a larger supercell is added in each. Unless it's noted otherwise, the r²SCAN and rev-vdW-DF2 values are VASP's, shifted by our DFT code's difference from it on single points in r²SCAN. The HSE06 value comes from the same code and supercells as its levels, with no dispersion forces. The rev-vdW-DF2 value comes from single points in VASP on r²SCAN's structures and spins, at each charge within 0.5 eV of the lowest in r²SCAN. HSE06's and rev-vdW-DF2's formation energies haven't been checked against measurements. The shift of VASP's values is 0.34 eV upwards.", "r²SCAN": {"program": "VASP, shifted towards our DFT code", "charge": -2, "energy_eV": 5.65}, "HSE06": {"no_value": "It isn't settled in this method."}, "rev-vdW-DF2": {"program": "VASP, shifted towards our DFT code", "charge": -2, "energy_eV": 5.67}, "agreement": {"on_the_sign": "they agree", "spread_eV": 0.02, "spread_as_percent_of_the_mean_size": 0}}, "explaining_quantities": {"about": "These are for the first supercell, and the charges that came out stable, except those whose energy is only an estimate. Each functional relaxes from the last one's structure, and stops once it's predicted to gain under 8 meV more (16 in r²SCAN, after its first step), so distances may be a few hundredths of an Å off its own minimum, or still the last one's. One k-point can split bonds that should be equal, by as much as 6% for a soft centre in a narrow gap, and so a splitting of that size doesn't show a real distortion. A guest's move off its site may be false too. Orbitals are Kohn–Sham ones at the supercell's one k-point, which misses the band edges, and count from that functional's own valence-band top with no correction for the cell's charge, so they aren't transition levels. The nearest atoms needn't all be bonded.", "host_band_edges_on_r²SCAN's_structure_with_the_mean_potentials_aligned": {"r²SCAN": {"valence_band_top_eV": 0.0, "conduction_band_bottom_eV": 2.1}, "HSE06": {"valence_band_top_eV": -0.67, "conduction_band_bottom_eV": 2.43}}, "host_static_permittivity_in_r²SCAN_principal_values": [10.3, 37.6, 60.6], "r²SCAN": {"moments_and_shares": "within VASP's atomic spheres", "nearest_atoms_of_the_replaced_atom_Å": {"O": [1.76, 1.81, 1.82, 1.99, 2.02, 2.18]}, "by_charge": {"+2": {"is_settled": false, "nearest_atoms_Å": {"O": [1.93, 1.93, 1.94, 2.06, 2.1, 2.49]}, "guest_off_its_site_Å": 0.66, "largest_move_of_a_host_atom_Å": 2.02, "the_cell's_moment_μB": 0, "highest_filled_orbital": {"eV": 0.09, "percent_on_the_guest": 0}, "lowest_empty_orbital": {"eV": 2.53, "percent_on_the_guest": 1}}, "+1": {"is_settled": false, "nearest_atoms_Å": {"O": [1.94, 1.97, 1.97, 2.0, 2.13, 2.22]}, "guest_off_its_site_Å": 0.53, "largest_move_of_a_host_atom_Å": 1.36, "the_cell's_moment_μB": 1, "moment_on_the_guest_μB": -0.01, "highest_filled_orbital": {"eV": -0.04, "percent_on_the_guest": 0}, "lowest_empty_orbital": {"eV": 1.38, "percent_on_the_guest": 0}}, "-2": {"is_settled": false, "nearest_atoms_Å": {"O": [1.99, 2.0, 2.0, 2.03, 2.03, 2.17]}, "guest_off_its_site_Å": 0.09, "largest_move_of_a_host_atom_Å": 0.21, "the_cell's_moment_μB": 0, "highest_filled_orbital": {"eV": -0.08, "percent_on_the_guest": 0}, "lowest_empty_orbital": {"eV": 2.37, "percent_on_the_guest": 0}}}}, "HSE06": {"moments_and_shares": "Hirshfeld's and Voronoi's, in our DFT code", "nearest_atoms_of_the_replaced_atom_Å": {"O": [1.74, 1.8, 1.81, 1.98, 2.01, 2.18]}, "by_charge": {"+2": {"is_settled": false, "nearest_atoms_Å": {"O": [1.93, 2.04, 2.11, 2.51]}, "guest_off_its_site_Å": 0.67, "largest_move_of_a_host_atom_Å": 2.04, "the_cell's_moment_μB": 0, "highest_filled_orbital": {"eV": 0.1, "percent_on_the_guest": 0}, "lowest_empty_orbital": {"eV": 3.6, "percent_on_the_guest": 0}}, "-2": {"is_settled": false, "nearest_atoms_Å": {"O": [1.97, 1.99, 1.99, 2.02, 2.02, 2.17]}, "guest_off_its_site_Å": 0.09, "largest_move_of_a_host_atom_Å": 0.2, "the_cell's_moment_μB": 0, "highest_filled_orbital": {"eV": -0.11, "percent_on_the_guest": 0}, "lowest_empty_orbital": {"eV": 3.41, "percent_on_the_guest": 0}}, "-3": {"is_settled": false, "nearest_atoms_Å": {"O": [1.96, 1.99, 2.0, 2.01, 2.01, 2.13]}, "guest_off_its_site_Å": 0.12, "largest_move_of_a_host_atom_Å": 0.2, "the_cell's_moment_μB": 1, "moment_on_the_guest_μB": 0.0, "highest_filled_orbital": {"eV": 2.36, "percent_on_the_guest": 0}, "lowest_empty_orbital": {"eV": 3.09, "percent_on_the_guest": 0}}}}, "DD-RSH-CAM": {"moments_and_shares": "Hirshfeld's and Voronoi's, in our DFT code", "nearest_atoms_of_the_replaced_atom_Å": {"O": [1.73, 1.79, 1.8, 1.97, 1.99]}, "by_charge": {"+2": {"is_settled": false, "nearest_atoms_Å": {"O": [1.9, 1.9, 1.91, 2.01, 2.08]}, "guest_off_its_site_Å": 0.66, "largest_move_of_a_host_atom_Å": 2.13, "the_cell's_moment_μB": 0, "highest_filled_orbital": {"eV": 0.04, "percent_on_the_guest": 0}, "lowest_empty_orbital": {"eV": 4.33, "percent_on_the_guest": 0}}, "-2": {"is_settled": false, "nearest_atoms_Å": {"O": [1.96, 1.97, 1.98, 2.0, 2.0]}, "guest_off_its_site_Å": 0.1, "largest_move_of_a_host_atom_Å": 0.21, "the_cell's_moment_μB": 0, "highest_filled_orbital": {"eV": -0.14, "percent_on_the_guest": 0}, "lowest_empty_orbital": {"eV": 4.15, "percent_on_the_guest": 0}}, "-3": {"is_settled": false, "nearest_atoms_Å": {"O": [1.95, 1.98, 1.99, 1.99, 2.0, 2.12]}, "guest_off_its_site_Å": 0.12, "largest_move_of_a_host_atom_Å": 0.21, "the_cell's_moment_μB": 1, "moment_on_the_guest_μB": 0.0, "highest_filled_orbital": {"eV": 2.51, "percent_on_the_guest": 0}, "lowest_empty_orbital": {"eV": 3.79, "percent_on_the_guest": 0}}}}}, "structure": {"host": {"relaxed_in": "r²SCAN", "relaxed_by": "our DFT code", "cell": {"a": 5.285, "b": 5.195, "c": 7.74, "beta": 91.36}, "sites": [["W", "4e", 0.2458, 0.2352, 0.2141], ["O", "4e", 0.0393, 0.5369, 0.2825], ["O", "4e", 0.2482, 0.1853, 0.494], ["O", "4e", 0.469, 0.5314, 0.7175]], "starting_structure": "a calculated one from the Materials Project"}, "defect_in_r²SCAN": {"supercell_vectors_Å": [[0.0, -10.39, 0.0], [10.571, 0.0, 0.012], [5.093, -5.195, 7.743]], "the_16_nearest_atoms_from_the_guest_by_charge_Å": {"+2, not settled": [["O", 0.19, -0.67, 1.8], ["O", -1.47, -0.98, -0.78], ["O", -0.87, 1.72, 0.14], ["O", 1.8, 0.97, -0.28], ["O", 1.47, -1.18, -0.93], ["O", 2.02, 0.06, -1.44], ["W", -2.34, -2.49, -0.11], ["W", 0.31, -0.01, 3.49], ["W", -2.44, 2.63, -0.06], ["O", -2.43, -2.13, 1.6], ["O", -0.92, -3.59, -0.13], ["O", -1.37, 1.11, 3.27], ["O", -3.56, 1.18, -0.25], ["O", 1.27, 1.48, 3.22], ["O", -2.13, 2.32, -2.19], ["O", 2.68, -2.29, 1.65]], "+1, not settled": [["O", 1.59, 1.09, 0.26], ["O", -0.35, -0.62, 1.84], ["O", 1.12, -1.54, -0.51], ["O", -1.19, 1.6, 0.18], ["O", -1.3, -0.43, -1.63], ["O", -0.24, 0.27, -2.19], ["W", -0.27, 0.1, 3.51], ["W", 2.52, 2.6, 0.03], ["W", 2.51, -2.63, 0.05], ["O", 0.93, 1.42, 3.27], ["O", -1.17, -3.5, -0.17], ["W", -2.72, 2.6, 0.07], ["O", 2.49, -2.24, 1.76], ["O", 1.01, 3.69, -0.4], ["O", 2.42, 2.2, -2.11], ["O", -2.71, -2.31, 1.75]], "-2, not settled": [["O", 0.05, 0.42, -1.94], ["O", 1.15, -1.63, -0.12], ["O", -1.67, -1.09, -0.1], ["O", -1.11, 1.62, 0.48], ["O", 1.62, 1.12, 0.49], ["O", -0.05, -0.37, 2.14], ["W", -2.54, -2.61, 0.47], ["W", 2.56, -2.64, 0.48], ["W", -2.67, 2.55, 0.49], ["W", 2.72, 2.55, 0.5], ["W", 0.08, 0.18, -3.81], ["O", -2.58, 2.27, -1.7], ["W", -0.1, 0.1, 3.84], ["O", -1.01, -1.51, -3.39], ["O", 1.13, 3.68, -0.04], ["O", -1.05, -3.68, 0.47]]}}}, "notes": {"on all the methods": ["Charges from +2 to −4 were calculated, in a supercell of 64 atoms whose images lie 10.4 Å apart. There, at one mean-value k-point, away from Γ, VASP relaxed 107 defect structures with PBEsol, and then, with r²SCAN, the best at each charge that the defect held. A relaxation stops, often at its first step in the second functional, once it is predicted to gain under 4 meV more in the first or 8 meV in the second (16 after its first step), and that gain is counted. One that runs out of steps may have up to 50 meV left. The size correction (after Kumagai and Oba) uses a static permittivity of 10 to 61 by axis. Of the structures in PBEsol, 32 began from random distortions, at charges of +2, +1, −2 and −3, and 23 of these came to no usable end. Where PBEsol left other forms near the best there, the lowest few were relaxed in r²SCAN too. Last, one in PBEsol began from the best structure of a nearby charge. That stage found no clearly lower state that is counted.", "This Sn has no valence electron left to give once the defect's charge is −2, so at +2 the further holes are on the host's atoms.", "Only the nearest neighbours are listed, so longer bonds may be left out.", "Every value leaves out spin–orbit coupling, which in r²SCAN narrows the host's gap by 0.05 eV (2%).", "The host was relaxed with its symmetry kept. On a coarser k-mesh that both codes took, VASP's gap with the supercell's PAW files differs from our DFT code's in HSE06 by −0.182 eV (−5.9%), and in DD-RSH-CAM by −0.275 eV (−7.0%). The conduction-band bottom is set by our DFT code's gap, so depths below it from VASP's cells would change by as much against VASP's own.", "DD-RSH-CAM's share of exact exchange comes from the electronic permittivity in r²SCAN, and wasn't made self-consistent. Fitted to the screening in the random-phase approximation on r²SCAN's bands, its inverse range is 1.33 Å⁻¹.", "The search can still miss a lower structure. In 91 settled defects of a random sample, twelve further random starting structures at each charge that they held lowered the least energy at some Fermi level by over 0.1 eV in 11, in r²SCAN's first supercell. The median of those falls was 0.4 eV (17% of the gap), and the largest 1.9 eV. Counting unstable charges too, 27 of 424 states fell by over 0.1 eV. This record's values include no such further random structures.", "To scale any error here, 0.1 eV is 3.2% of this crystal's gap in HSE06. The tests and other runs of ours that the methods' notes cite mostly used earlier builds of the programs."], "on r²SCAN": ["Aligned by the mean electrostatic potential, HSE06's valence-band top lies 0.67 eV below r²SCAN's, and its conduction-band bottom 0.33 eV above r²SCAN's, whose gap is 2.10 eV with the supercell's settings. Unless it is said below, a deep level stays put while those edges move, so its depth changes by that edge's shift.", "With r²SCAN, VASP also relaxed the states that are stable or nearly so in a larger supercell, of 160 atoms whose images lie 13.9 Å apart, and corrected them likewise. That changed their energies by +0.01 eV at +2, +0.01 eV at +1, +0.14 eV at 0, −0.01 eV at −1 with the hole trapped and +0.07 eV at −2. The results include those changes, while the structures and the relaxation that follows a capture are the first cell's. Any other charge takes the change of the nearest one that was repeated without a trapped carrier. Counting from the valence-band top, the first cell alone gave (+2/+1) at 1.01 eV; (+1/−2) at 1.04 eV. Not all of that is settled.", "At a charge of −2, it has 6 O at 1.99 to 2.17 Å, where W had 6 O at 1.75 to 2.18 Å. At a charge of +1, with one unpaired electron and 92% of the atoms' spin on two O, it has 6 O at 1.94 to 2.22 Å, where W had 5 O at 1.75 to 2.00 Å, and lies 0.5 Å off the site, and one O atom has moved 1.4 Å off its site, and two O have formed a bond of 1.39 Å. At a charge of +2, it has 5 O at 1.93 to 2.10 Å, where W had 5 O at 1.75 to 2.00 Å (of which 1 O is now 2.49 Å away), and lies 0.7 Å off the site, and one O atom has moved 2.0 Å off its site, and two O have formed a bond of 1.46 Å.", "At a charge of 0 it or the atoms near it can rearrange, but the best such structure that was found misses being stable by 0.67 eV where it comes nearest: it has 6 O at 1.96 to 2.10 Å, where W had 6 O at 1.75 to 2.18 Å, and lies 0.4 Å off the site, and one O atom has moved 1.1 Å off its site.", "At a charge of +2 the defect can capture an electron from the conduction-band bottom, which frees 2.10 eV. Its luminescence isn't settled, since with the atoms held the charge of +1 didn't stay on the defect, so these numbers are only for information. Of that relaxation, 0.14 eV is the correction for the cell's size, mostly for the ions' polarisation beyond it. The motion and its forces are only those within the cell. An atom moves by 1.5 Å or more, even to the nearest copy of the final structure. By the forces that set off that motion, the phonons' mean energy is 13 meV, and so the Huang–Rhys factor is 175. The two states' parabolas cross 0.00 eV up, which is the classical barrier to capture without light. Any error in HSE06's gap passes into these energies.", "These further numbers aren't settled. A state at a charge of −3 isn't counted, since a carrier is too loosely held for this method to be trusted on its energy. If it is counted, then by r²SCAN's own states, at +2, +1, 0, −1, −2 and −3, without the trapped one, (−2/−3) lies 0.02 eV below the conduction-band bottom. A carrier in a wide orbital is counted from its band edge there, and moves with it from r²SCAN to HSE06. The energy of so spread an electron depends on the cell. At its one k-point, the perfect crystal's lowest empty level lies 0.38 eV above the conduction-band bottom.", "The closed shell at a charge of 0 came out unstable beside a stable open one, from whose structure it may not have been started. So a lower form or spin of it may have been missed, and its energy and levels aren't settled.", "These numbers aren't settled, and are only for information. The charges that came out stable are +2, +1 and −2. With the Fermi level at the valence-band top, the formation energy came out at 4.75 eV at a charge of 0. Counted from the valence-band top, the runs put the level (+1/−2) at 1.06 eV.", "With the Fermi level at the valence-band top, the formation energy is 5.33 eV at a charge of −1. By these runs that charge is never stable.", "O₂ is taken as no richer than at 1000 K and 1 bar, and all else is at 0 K.", "In such a compound of W, HSE06's gap may be too wide as well as too narrow, and the levels' depths err with it. The edges' error also passes into the formation energies of charged states, and of those with a shallow or localised carrier.", "At a charge of +2, some of the holes are in a bond between the host's own O atoms. In r²SCAN the lowest such bond that we found in the perfect crystal, calculated likewise, has its own level (+2/0) 0.55 eV above the valence-band top. The perfect crystal wasn't tried with several such bonds, which may attract each other, so a level at which a second one forms may still be the host's.", "The chemical potentials rest on energies at 0 K in r²SCAN, by our DFT code, of the elements, the host and any competing phases, each relaxed within its symmetry and searched for lower magnetic states in small cells. Those phases were picked from lists of known and predicted crystals by earlier calculations and learned potentials' estimates, so one may have been missed. Unmeasured cells that seem to be only the host with a little of the guest weren't counted.", "Between the charges +2 and +1 this Sn's Bader charge changes by only 0.04 e, so the carriers that make that difference probably lie mostly on the host's atoms.", "Between the charges +1 and −2 this Sn's Bader charge changes by only 0.03 e, so the carriers that make that difference probably lie mostly on the host's atoms."], "on HSE06": ["Our DFT code then relaxed the perfect cell and six of the defect's structures in HSE06, on the same lattice. The perfect cell's atoms moved by up to 0.07 Å, which gained 0.30 eV, and the defect's structures were given the same moves beforehand. The valence-band top and the gap of 3.17 eV are HSE06's by our DFT code for the crystal's own cell, whose atoms were relaxed likewise, but on a k-mesh and with its symmetry kept. That widened the gap by 0.06 eV.", "The study in r²SCAN has these doubts. The closed shell at a charge of 0 came out unstable beside a stable open one, from whose structure it may not have been started. So a lower form or spin of it may have been missed, and its energy and levels aren't settled. The hybrid started only from its structures, so a level beside a charge of 0 isn't settled here either.", "At each structure's end our DFT code searched for a lower electronic state, with the net spin free. The atoms were held in that search, so it can miss a state that is lower only once they have moved. For the states that count it found none more than 0.03 eV lower.", "With r²SCAN, VASP also relaxed the states that are stable or nearly so in a larger supercell, of 160 atoms whose images lie 13.9 Å apart, and corrected them likewise. That changed their energies by +0.01 eV at +2, +0.01 eV at +1, +0.14 eV at 0, −0.01 eV at −1 and +0.07 eV at −2. HSE06 wasn't run in that cell, and its energies at those charges are given the same changes. Any other charge takes the change of the nearest one that was repeated without a trapped carrier. Where its own hole is spread and not trapped, that state takes the change of the one without it.", "As the Fermi level rises through the gap, the defect's charge seems to go from +2 to −2, then −3. (+2/−2) isn't settled, and came out 1.18 eV above the valence-band top and 1.99 eV below the conduction-band bottom. It takes more than one electron at once (negative U), and there the charge +1 lies 0.03 eV higher, 0 lies 0.72 eV higher and −1 lies 0.48 eV higher. (−2/−3) lies 2.81 eV above the valence-band top and 0.35 eV below the conduction-band bottom.", "Counting from the valence-band top, the study from r²SCAN's energies, in HSE06's gap of 3.10 eV on r²SCAN's structure, has (+2/+1) at 1.01 eV; (+1/−2) at 1.06 eV. Not all of that study's levels are settled.", "At a charge of −2, it has 6 O at 1.97 to 2.17 Å, where W had 6 O at 1.74 to 2.18 Å. At a charge of −3, with one unpaired electron and 85% of the atoms' spin on eight W, it has 6 O at 1.96 to 2.13 Å, where W had 6 O at 1.74 to 2.18 Å.", "At a charge of 0 it can rearrange, but the best such structure that was found misses being stable by 0.72 eV where it comes nearest: it has 6 O at 1.95 to 2.10 Å, where W had 6 O at 1.74 to 2.18 Å, and lies 0.4 Å off the site, and one O atom has moved 1.2 Å off its site, and two O have formed a bond of 1.52 Å.", "The defect's own relaxation in HSE06 gained 0.13 eV at +2, 0.09 eV at +1, 0.08 eV at 0, 0.07 eV at −1, 0.02 eV at −2 and 0.05 eV at −3.", "The following capture's numbers are only for information, and aren't settled, since one of its two states isn't counted as stable. At a charge of +2 the defect can capture an electron from the conduction-band bottom, which frees 1.95 eV. Its luminescence isn't settled, since with the atoms held the charge of +1 didn't stay on the defect, so these numbers are only for information. The atoms then rearrange, by 16.0 amu^½ Å in mass-weighted distance, and give 2.30 eV to phonons, which is more than that, so it gives off no light. Of that relaxation, 0.14 eV is the correction for the cell's size, mostly for the ions' polarisation beyond it. The motion and its forces are only those within the cell. An atom moves by 1.5 Å or more, even to the nearest copy of the final structure. By the forces that set off that motion, the phonons' mean energy is 20 meV, and so the Huang–Rhys factor is 117. The two states' parabolas cross 0.01 eV up, which is the classical barrier to capture without light. Any error in HSE06's gap passes into these energies. This capture is at the level (+2/+1), 1.21 eV above the valence-band top and 1.95 eV below the conduction-band bottom. That isn't among the levels above, since the state at a charge of +1 misses being stable by 0.03 eV where it comes nearest.", "In such a compound of W, HSE06's gap may be too wide as well as too narrow, and the levels' depths err with it.", "At a charge of +2, some of the holes are in a bond between the host's own O atoms. In HSE06 the lowest such bond that we found in the perfect crystal, calculated likewise, has its own level (+2/0) 0.67 eV above the valence-band top. The perfect crystal wasn't tried with several such bonds, which may attract each other, so a level at which a second one forms may still be the host's."], "on DD-RSH-CAM": ["Our DFT code then relaxed the perfect cell and six of the defect's structures in DD-RSH-CAM, on the same lattice. The perfect cell's atoms moved by up to 0.16 Å, which gained 1.24 eV, and the defect's structures were given the same moves beforehand. The valence-band top and the gap of 3.86 eV are DD-RSH-CAM's by our DFT code for the crystal's own cell, whose atoms were relaxed likewise, but on a k-mesh and with its symmetry kept. That narrowed the gap by 0.04 eV. DD-RSH-CAM's share of exact exchange falls from 100% at short range to 19% at long range, which is the inverse of the crystal's electronic permittivity, and is half way between at 0.4 Å. Where a band edge is made of d levels whose shell isn't full, DD-RSH-CAM's gap can be far too wide: by 1 to 3 eV in the monoxides from MnO to NiO (Liu et al., 2020, J. Phys.: Condens. Matter 32, 015502). In our tests it is 0.7 eV too wide in TiO₂, whose shell is empty, and in LiCoO₂, whose cobalt has no moment, it is 6.5 eV where HSE06 gives 4.2.", "The study in r²SCAN has these doubts. The closed shell at a charge of 0 came out unstable beside a stable open one, from whose structure it may not have been started. So a lower form or spin of it may have been missed, and its energy and levels aren't settled. The hybrid started only from its structures, so a level beside a charge of 0 isn't settled here either.", "At each structure's end our DFT code searched for a lower electronic state, with the net spin free. The atoms were held in that search, so it can miss a state that is lower only once they have moved. For the states that count it found none more than 0.03 eV lower.", "With r²SCAN, VASP also relaxed the states that are stable or nearly so in a larger supercell, of 160 atoms whose images lie 13.9 Å apart, and corrected them likewise. That changed their energies by +0.01 eV at +2, +0.01 eV at +1, +0.14 eV at 0, −0.01 eV at −1 and +0.07 eV at −2. DD-RSH-CAM wasn't run in that cell, and its energies at those charges are given the same changes. Any other charge takes the change of the nearest one that was repeated without a trapped carrier. Where its own hole is spread and not trapped, that state takes the change of the one without it.", "As the Fermi level rises through the gap, the defect's charge seems to go from +2 to −2, then −3. (+2/−2) isn't settled, and came out 1.78 eV above the valence-band top and 2.08 eV below the conduction-band bottom. It takes more than one electron at once (negative U), and there the charge +1 lies 0.06 eV higher, 0 lies 0.76 eV higher and −1 lies 0.26 eV higher. (−2/−3) lies 3.19 eV above the valence-band top and 0.67 eV below the conduction-band bottom.", "Counting from the valence-band top, the study from r²SCAN's energies, in HSE06's gap of 3.1 eV, has (+2/+1) at 1.01 eV; (+1/−2) at 1.06 eV. That puts (+2/+1) 2.10 eV and (+1/−2) 2.04 eV below HSE06's conduction-band bottom. Not all of that study's levels are settled.", "At a charge of −3, with one unpaired electron and 83% of the atoms' spin on eight W, it has 6 O at 1.95 to 2.12 Å, where W had 6 O at 1.72 to 2.18 Å. At a charge of +2, it has 5 O at 1.90 to 2.08 Å, where W had 5 O at 1.72 to 1.98 Å (of which 1 O is now 2.52 Å away), and lies 0.7 Å off the site, and one O atom has moved 2.1 Å off its site, and two O have formed a bond of 1.38 Å.", "At a charge of 0 it can rearrange, but the best such structure that was found misses being stable by 0.76 eV where it comes nearest: it has 6 O at 1.93 to 2.08 Å, where W had 5 O at 1.72 to 1.98 Å, and lies 0.4 Å off the site, and one O atom has moved 1.2 Å off its site, and two O have formed a bond of 1.49 Å.", "The defect's own relaxation in DD-RSH-CAM gained 0.64 eV at +2, 0.19 eV at +1, 0.22 eV at 0, 0.17 eV at −1, 0.06 eV at −2 and 0.10 eV at −3.", "The following capture's numbers are only for information, and aren't settled, since one of its two states isn't counted as stable. At a charge of +2 the defect can capture an electron from the conduction-band bottom, which frees 2.03 eV. Its luminescence isn't settled, since with the atoms held the charge of +1 didn't stay on the defect, so these numbers are only for information. Of that relaxation, 0.14 eV is the correction for the cell's size, mostly for the ions' polarisation beyond it. The motion and its forces are only those within the cell. An atom moves by 1.5 Å or more, even to the nearest copy of the final structure. By the forces that set off that motion, the phonons' mean energy is 24 meV, and so the Huang–Rhys factor is 92. The two states' parabolas cross 0.00 eV up, which is the classical barrier to capture without light. Any error in DD-RSH-CAM's gap passes into these energies. This capture is at the level (+2/+1), 1.83 eV above the valence-band top and 2.03 eV below the conduction-band bottom. That isn't among the levels above, since the state at a charge of +1 misses being stable by 0.06 eV where it comes nearest. In that state, with one unpaired electron and 97% of the atoms' spin on two O, it has 6 O at 1.90 to 2.22 Å, where W had 5 O at 1.72 to 1.98 Å, and lies 0.5 Å off the site, and one O atom has moved 1.4 Å off its site, and two O have formed a bond of 1.31 Å.", "At a charge of +2, some of the holes are in a bond between the host's own O atoms. In DD-RSH-CAM the lowest such bond that we found in the perfect crystal, calculated likewise, has its own level (+2/0) 1.24 eV above the valence-band top. The perfect crystal wasn't tried with several such bonds, which may attract each other, so a level at which a second one forms may still be the host's."]}, "run_times": ["HSE06 single point, with a search for lower states, in our DFT code, 2 runs (64 atoms): 390 to 928 s each on 8 vCPUs (AMD EPYC, Intel Xeon).", "HSE06 relaxation, with a search for lower states, in our DFT code, 7 runs (64 atoms): 168 to 1,288 s each on 8 vCPUs (AMD EPYC, Intel Xeon).", "HSE06 band edges of the host in our DFT code (16 atoms): 20 s on 16 vCPUs (AMD EPYC).", "HSE06 relaxation of the host's own cell in our DFT code (16 atoms): 77 s on 8 vCPUs (AMD EPYC).", "HSE06 band edges of the host in our DFT code (16 atoms): 58 s on 8 vCPUs (Intel Xeon).", "DD-RSH-CAM single point, with a search for lower states, in our DFT code, 2 runs (64 atoms): 540 to 2,230 s each on 8 vCPUs (AMD EPYC, Intel Xeon).", "DD-RSH-CAM relaxation, with a search for lower states, in our DFT code, 7 runs (64 atoms): 377 to 3,074 s each on 8 vCPUs (AMD EPYC, Intel Xeon).", "DD-RSH-CAM band edges of the host in our DFT code (16 atoms): 30 s on 16 vCPUs (AMD EPYC).", "DD-RSH-CAM relaxation of the host's own cell in our DFT code (16 atoms): 395 s on 8 vCPUs (Intel Xeon).", "DD-RSH-CAM band edges of the host in our DFT code (16 atoms): 154 s on 8 vCPUs (Intel Xeon).", "HSE06 single point of a reference in our DFT code, 2 runs (1 to 2 atoms): 19 to 22 s each on 8 vCPUs (AMD EPYC).", "r²SCAN single point, with a search for lower states, in our DFT code, 4 runs (64 atoms): 41 to 101 s each on 8 vCPUs (AMD EPYC, Intel Xeon).", "r²SCAN single point of a reference in our DFT code, 2 runs (1 to 2 atoms): 3 to 4 s each on 8 vCPUs (AMD EPYC)."]}